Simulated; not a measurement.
{"formula": "Ag2AuGeTe4", "space_group": "I-42m", "property": "electric field gradients and quadrupole couplings", "method": {"name": "r²SCAN+rVV10", "program": "dft", "known_error": "These runs use's own PAW data, which differ from the ground state's."}, "notes": ["The gradients are for atoms at rest. Vzz is the tensor's principal value of largest size. A coupling is the size of eQVzz/h, for the isotope's tabulated quadrupole moment Q (Stone, IAEA, INDC(NDS)-0833, 2021).", "Spin–orbit coupling is left out, which can move the gradients at and beside Au and Te. In our tests it moved some heavy elements' by next to nothing, and Bi's in Bi₂Se₃ by over half."], "caution": "Some of these results are doubtful; see the notes after them.", "values": {"sites": {"Ag": {"Vzz_1e21_V_per_m2": -3.13, "asymmetry": 0.0}, "Au": {"Vzz_1e21_V_per_m2": 4.79, "asymmetry": 0.0, "Vzz_axis": "along c", "isotope": "197Au", "quadrupole_coupling_size_MHz": 63.4, "highest_NQR_line_MHz": 31.7}, "Ge": {"Vzz_1e21_V_per_m2": -0.23, "asymmetry": 0.0, "isotope": "73Ge", "quadrupole_coupling_size_MHz": 1.07, "highest_NQR_line_MHz": 0.178}, "Te": {"Vzz_1e21_V_per_m2": 40.4, "asymmetry": 0.31}}}, "structure": {"cell": {"a": 6.148, "c": 12.776}, "sites": [["Ag", "4d", 0, 0.5, 0.25], ["Au", "2a", 0, 0, 0], ["Ge", "2b", 0, 0, 0.5], ["Te", "8i", 0.2444, 0.2444, 0.3793]], "relaxed_in": "r²SCAN+rVV10", "starting_structure": "a calculated one from the Alexandria database"}, "ground_state": {"method": "r²SCAN+rVV10", "program": "dft", "energy_above_hull_meV_per_atom": 57, "magnetic_order": "none"}, "notes_on_the_results": {"notes": ["By Löwdin's projections in the DFT code, Au's d orbitals hold 9.74 electrons, and dxy + dx²−y² − (dxz + dyz)/2 − dz² is +0.01, with z along the axis of Vzz. These counts move charge from anions to cations, so they compare only between sites with like neighbours, and to about 0.03 electron. A positive imbalance makes Vzz more positive, but uneven p orbitals, which aren't counted, often outweigh it.", "The gradient at Au is less sure than the known error says. Those of linear gold(I) were 11 to 38% too small, and those of square-planar gold(III) up to 1.9 mm/s off, most of all where the measured one is near zero.", "At Ag, Ge and Te, a coarser mesh of k-points may change the gradient by up to a quarter, or by 0.04 × 10²¹ V/m² where it is small."]}, "run_times": {"this_property": ["r²SCAN+rVV10 single point with electric field gradients (8 atoms, 2,025 k-points): 81 s on 4 vCPUs (Intel Xeon).", "r²SCAN+rVV10 single point with electric field gradients on a coarser k-mesh as a check (8 atoms, 864 k-points): 1.9 min on 4 vCPUs (Intel Xeon).", "r²SCAN+rVV10 single point (8 atoms, 392 k-points): 45 s on 4 vCPUs (AMD EPYC).", "Together these used 16 vCPU-minutes."]}}